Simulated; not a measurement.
{"formula": "Y2Ni2Ge3", "space_group": "Cmcm", "property": "orbital make-up of the electronic states", "method": {"name": "r²SCAN, with Löwdin's projections of the states", "program": "our DFT code", "known_error": "In our tests on 61 crystals, our DFT code and VASP agreed within 0.05 eV on a centre and 1 point on a share nine times in ten, but another choice of orbitals often changes a share by 10 to 60% of itself, and typically moves a centre by 0.1 eV, or by 0.3 for an early metal's d and 0.7 for a metal's p."}, "notes": ["Our DFT code projects the states on free atoms' orbitals, made orthogonal by Löwdin's method, and our own script averages over energy, so counts and shares are approximate.", "A shell's centre is the mean energy of the middle 80% of its filled states, over all its element's atoms, and its marks are the means around their 10% and 90% points. Its count includes its share of the bonds, so a formally empty shell has one too.", "Energies are from the Fermi level, and states are counted down to −12 eV, or −17 for Y 4d, Ge 4s and Ge 4p. A shell may have gaps between its marks, so its centre is a mean and needn't be a level. Weight in a distant band can pull a mark far out, and the centre too.", "Densities of states are of both spins, and are converged to about 5%, except beside narrow peaks and in dips. Those at the Fermi level are averaged over about 0.1 eV, so beside a steep edge they take in its tail.", "The rest of the states lies in shells that aren't named, such as most elements' outer s, or in no orbital, as between the atoms. Most metals' empty p shells aren't projected on, so their neighbours' counts and shares take in part of that weight.", "The d shell of Y is wide enough to take in part of the neighbours' states, so its weight in the filled states and at the Fermi level can be too high."], "values": {"filled_shells": {"Y 4d": {"electrons_per_atom": 2.3, "centre_eV": -2.77, "lower_mark_eV": -8.2, "upper_mark_eV": -0.5}, "Ni 3d": {"electrons_per_atom": 8.9, "centre_eV": -1.92, "lower_mark_eV": -3.3, "upper_mark_eV": -0.9}, "Ge 4s": {"electrons_per_atom": 1.3, "centre_eV": -9.16, "lower_mark_eV": -11.1, "upper_mark_eV": -4.9}, "Ge 4p": {"electrons_per_atom": 3.0, "centre_eV": -3.29, "lower_mark_eV": -6.3, "upper_mark_eV": -1.0}}, "states_at_the_fermi_level_per_eV_per_atom": 0.46, "mean_states_per_eV_per_atom_in_ranges_from_the_fermi_level": {"−1.5 to 0 eV": 0.87, "−0.3 to 0 eV": 0.43, "0 to 0.3 eV": 0.53, "0 to 1.5 eV": 0.34}, "shares_at_the_fermi_level_percent": {"Ni 3d": 39, "Y 4d": 31, "Ge 4p": 23, "Ge 4s": 2, "the rest": 6}, "states_at_the_fermi_level_per_eV_per_atom_of_its_element": {"Y 4d": 0.5, "Ni 3d": 0.63, "Ge 4s": 0.017, "Ge 4p": 0.25}}, "structure": {"cell": {"a": 4.129, "b": 17.666, "c": 6.701}, "sites": [["Y", "4c", 0, 0.0516, 0.25], ["Y", "4c", 0, 0.8408, 0.25], ["Ni", "8f", 0, 0.3017, 0.5552], ["Ge", "4c", 0, 0.2226, 0.25], ["Ge", "8f", 0, 0.4327, 0.0601]], "relaxed_in": "r²SCAN", "starting_structure": "a calculated one from the Alexandria database"}, "ground_state": {"method": "r²SCAN", "program": "our DFT code", "energy_above_hull_meV_per_atom": 29, "magnetic_order": "none"}, "notes_on_the_results": {"notes": ["Within 1.5 eV of the Fermi level the density of states, per eV and atom and averaged over about 0.1 eV, is highest (1.72) at −1.45 eV. Within 1.5 eV of the Fermi level it is lowest (0.17) at +0.60 eV."]}, "run_times": {"this_property": ["Our DFT code, r²SCAN single point with density of states (14 atoms, 486 k-points, 2,560-point k-mesh for the density of states): 75 s on 16 vCPUs (AMD EPYC)."]}}